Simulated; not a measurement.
{"formula": "YAu3Zn2", "space_group": "P6_3/mmc", "property": "plasma frequency and Fermi velocity", "method": {"name": "r²SCAN", "program": "The DFT code and BoltzTraP2 26.3.1", "known_error": "In our tests on 28 metals, its plasma frequencies missed the measured ones by 13% in the median and were mostly too high, most of all in the magnets Fe and FeSn, at 1.7 and 2.6 times the measured."}, "notes": ["BoltzTraP2 interpolated the bands from 1288 irreducible k-points. The sums over the Fermi surface are at 300 K, without spin–orbit coupling. The plasma frequency is Drude's, unscreened. All electrons are taken to have one mean free path λ, which isn't calculated. Correlations that make electrons heavier are left out."], "values": {"plasma_frequency_eV": 5.65, "rms_fermi_velocity_1e5_m_per_s": 7.85, "resistivity_times_mean_free_path_1e-16_ohm_m2": 12.7, "lowest_plasma_frequency_eV": 5.59, "highest_plasma_frequency_eV": 5.76, "resistivity_times_mean_free_path_along_best_axis_1e-16_ohm_m2": 11.8, "resistivity_times_mean_free_path_along_worst_axis_1e-16_ohm_m2": 13.3}, "structure": {"cell": {"a": 4.465, "c": 12.87}, "sites": [["Y", "2b", 0, 0, 0.25], ["Au", "2a", 0, 0, 0], ["Au", "4f", "1/3", "2/3", 0.1303], ["Zn", "4f", "1/3", "2/3", 0.5806]], "relaxed_in": "r²SCAN", "starting_structure": "a calculated one from the Alexandria database"}, "ground_state": {"method": "r²SCAN", "program": "dft", "energy_above_hull_meV_per_atom": 10, "magnetic_order": "none"}, "notes_on_the_results": {"notes": ["The plasma frequency is 5.59 eV in the ab plane and 5.76 along c, with a root mean square of 5.65. On their own k-mesh, these sums have 0.37 states per eV and atom at the Fermi level.", "The resistivity times λ is 13.3 × 10⁻¹⁶ Ω m² in the ab plane and 11.8 along c, with a harmonic mean of 12.7."]}, "run_times": {"this_property": ["r²SCAN single point with band energies (12 atoms, 243 k-points, bands at 48 k-points): 23 s on 4 vCPUs (AMD EPYC).", "r²SCAN single point with band energies, 9 runs (12 atoms, 243 k-points): from 11 s (bands at 81 k-points) to 30 s (bands at 320 k-points) on 16 vCPUs (AMD EPYC), summing to 3.3 min.", "BoltzTraP2, band interpolation and Boltzmann transport, 5 runs (12 atoms, 9 bands): from 8 s (81 irreducible k-points) to 23 s (1,288 irreducible k-points) on 4 vCPUs (AMD EPYC), summing to 65 s.", "Together these used 59 vCPU-minutes."]}}